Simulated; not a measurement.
{"subject": "A step of wet etching: the Si–Si bond of SiHF–Si on an edge of a ten-atom cage cut from silicon and capped with H, as on a (100) face, attacked in water by water, with 3 further water molecules", "context": "The cluster is a free molecule that stands for one site of silicon, with no lattice to hold it. The etchant is met in rinses and every aqueous bath. Clusters and etchants are crossed systematically, so this needn't be a workable etch, and one step's rate isn't a film's etch rate.", "cluster_smiles": "F[SiH:1]1[SiH]2[SiH2][SiH]3[SiH2][SiH]([SiH2]2)[SiH2][SiH:2]1[SiH2]3", "etchant_smiles": "[OH2:3]", "numbered_atoms": "1 is the centre, 2 leaves it, and 3 or an atom like it attacks. Protons on N, O, S and halogens are free to move, so the names are of the starting forms.", "total_charge": 0, "method": {"search": "A learned potential (OrbMol-v2), with a correction for the solvent that we fitted to DFT, searched at random for the complexes, intermediates and saddles, with protons passing directly or by way of the other molecules. It kept only paths on which the named etchant breaks the named bond, though a water may bind the centre too, and which leave the cluster's other bonds whole. So an attack by another of the molecules, on another bond or on a capping group may be faster. Most of that search ran on a quicker network that we taught to copy the potential, which then refined the lowest. All structures are closed shells, so no path by way of radicals, or of the solid's own electrons and holes, was searched.", "structures_and_vibrations": "B3LYP-D4 in PySCF, in a C-PCM continuum of water with SMD's radii (but at least 2 Å for metals), then converged the lowest candidates, followed each saddle downhill to both its ends by relaxations in short steps, and gave the vibrations, by differences of its forces. Its basis is def2-SVP on H to F, and def2-TZVP on heavier atoms without the main groups' f functions, with diffuse functions on N, chalcogens and halogens. Every structure, vibration and energy here is from DFT or beyond. ", "energies": "Final energies are single points by PySCF, in the def2-TZVPD basis with density fitting, in SMD's continuum of water at 25 °C, with SMD18's radii for Br and I and at least 2 Å for each metal. Elements past Kr have def2's scalar-relativistic core potentials, and there is no other relativity, no spin–orbit coupling and no counterpoise correction. The second continuum is C-PCM, with 1.2 times the van der Waals radii (1.32 Å for H, and at least 2.4 Å for metals) and no surface tensions. The values in a vacuum are on the same structures. There most ions with two or more negative charges don't bind their last electrons, which only the basis holds in. CCSD(T) is a composite estimate of its basis limit in a vacuum, with ωB97M-V's solvation energy added: Hartree–Fock in quadruple zeta, MP2's correlation extrapolated from triple and quadruple zeta (both by PySCF), and Psi4's DLPNO-CCSD(T) less its local MP2 in triple zeta, with its normal cut-offs, but for a tight one on pairs and looser ones on triples. The bases are jun-cc-pV(n+d)Z for H, B to F and Al to Cl, cc-pwCVnZ for the d block, and aug-cc-pwCVnZ less its highest diffuse shell for the heavier p block, with core potentials from Cu on. The d block's outer cores and the heavier p block's d shells are correlated, and other cores are frozen. On 14 small reactions of ours, the local approximation was 0.014 eV (0.6% of their mean size) from canonical CCSD(T) on average, and at most 0.04 eV (3%), and bound every complex a little too weakly.", "charges_and_bond_orders": "Charges, Wiberg's bond orders (both in intrinsic atomic orbitals) and frontier levels are ωB97M-V's in SMD. Atoms are numbered by their lines in that point's own structure, and angles are in degrees.", "free_energies": "A free energy adds to each method's energy the zero-point and thermal terms of a rigid rotor and harmonic oscillator, with Grimme's free-rotor entropy for soft modes, at 1 mol/L. Each state is the lowest arrangement that was found for it, with no symmetry number or entropy of conformers, so values are for one bond. Changes of conformer and of hydrogen bonds, the moves of protons away from an intermediate's centre or within the reactants' and products' complexes, and a metal's uptake of water are all taken to be fast.", "barriers_and_rates": "The barrier is the largest rise in free energy along the path, from the separate reactants, their complex, or any intermediate that is reached before that rise's top. B3LYP-D4, with estimated thermal terms, judges which minima off the path are so reached. But where such a minimum seemed deep enough to raise the barrier, and its way in lay within about 30 kJ/mol of that top, ωB97M-V at 25 °C settles it for all methods. Every method's barrier is along the path that is lowest by ωB97M-V, which needn't be its own lowest. Rates are Eyring's, with no tunnelling or recrossing. The continuum is that of pure water at 25 °C at every temperature, which is a rough stand-in for a hot or concentrated bath, and its own entropy is counted in the energy. Bringing molecules together costs a gas's entropy here, so a barrier from the separate reactants probably grows too fast with temperature, by roughly 15 kJ/mol in 100 K, and these rates give no reliable activation energy."}, "known_errors": "These calculations missed their check against measurements, in every method. On 31 measured rates of molecules in water, ωB97M-V's barriers are 13 kJ/mol (17%) off on average, which is over a hundredfold in rate. It orders 49 of 53 clearly different pairs of molecules' rates rightly, but its differences are about as far off as the measured ones are large. Against 19 etch rates of Si, Ge and their compounds, each taken as one site's barrier, it's 27 kJ/mol (30%) off, and orders only 16 of 21 clear pairs rightly, so it doesn't predict selectivities. Its 22 activation energies are 30 kJ/mol (51%) too low on average. No molecule tested an oxidation, fluoride's attack on Si, or any bond of Si or Ge but Si–O, and nothing tested HfO₂, ZrO₂, a low-k film or any III–V compound but AlN. For Si–Si and Si–H bonds, ωB97M-V's barriers are 4 kJ/mol (5%) off on average against five etch rates of silicon, in baths with no oxidant. In our own tests, three new searches in place of the one, with an earlier and less thorough way of following them up, moved 102 barriers by 4 kJ/mol (6%) on average, 13 of them by over 10, and by at most 26. Converging and vibrating the structures again in a triple-zeta basis on every atom moved 21 smaller cases' barriers by 1.2 kJ/mol (1.4%) on average, and by at most 4. The forces leave out the grid's response. Adding it, on a finer grid, moved 34 structures' free energies by 0.3 kJ/mol on average (0.4% of a typical barrier), and by at most 3.", "separate_reactants": {"about": "The zero of every level is the cluster alone at 1 mol/L, and the etchant together with its waters at 13.8 mol/L, which is pure water's 55.3 shared among such clusters, each in the continuum.", "cluster": {"centre": "Si2", "centre's_charge": 0.78, "centre's_neighbours": [{"atoms": "Si2–Si10", "group": "SiH(Si)(Si), which leaves", "length_ang": 2.346, "bond_order": 0.96, "charge": -0.01}, {"atoms": "Si2–F1", "group": "F", "length_ang": 1.648, "bond_order": 0.6, "charge": -0.59, "hydrogen_bonds_accepted": 0, "angle_from_the_leaving_atom": 109}, {"atoms": "Si2–Si3", "group": "SiH(Si)(Si)", "length_ang": 2.346, "bond_order": 0.96, "charge": -0.01, "angle_from_the_leaving_atom": 111}, {"atoms": "Si2–H12", "group": "H", "length_ang": 1.487, "bond_order": 0.92, "charge": -0.13, "angle_from_the_leaving_atom": 111}], "highest_filled_eV": -9.369, "lowest_empty_eV": 0.244}, "etchant_with_its_waters": {"molecules": "4 H₂O", "highest_filled_eV": -11.552}}, "mechanism": "associative: the centre takes a new group, and the bond breaks afterwards", "lowest_path_found": [{"point": "the reactants' complex", "molecules": "Si₁₀H₁₅F + 4 H₂O", "free_energy_at_25_C_kJ_per_mol": {"ωB97M-V": 22.6, "PBE0-D3(BJ)": 28.1, "r²SCAN-D4": 25.8, "LC-ωPBE-D3(BJ)": 23.6, "ωB97M-V in C-PCM": 27.0}, "energy_without_thermal_terms_by_ωB97M-V_kJ_per_mol": -28.6, "centre": "Si2", "centre's_charge": 0.77, "centre's_neighbours": [{"atoms": "Si2–Si10", "group": "SiH(Si)(Si), which leaves", "length_ang": 2.348, "bond_order": 0.96, "charge": 0.0}, {"atoms": "Si2–F1", "group": "F", "length_ang": 1.662, "bond_order": 0.57, "charge": -0.6, "hydrogen_bonds_accepted": 0, "angle_from_the_leaving_atom": 104}, {"atoms": "Si2–Si3", "group": "SiH(Si)(Si)", "length_ang": 2.347, "bond_order": 0.96, "charge": 0.0, "angle_from_the_leaving_atom": 112}, {"atoms": "Si2–H16", "group": "H", "length_ang": 1.477, "bond_order": 0.92, "charge": -0.13, "angle_from_the_leaving_atom": 116}]}, {"point": "saddle 1", "what": "Between the two ends of its descents, Si2–O13 forms, H32 moves from O13 to O12 and H38 moves from O12 to O15.", "unstable_mode_per_cm": "508i", "that_mode_mostly_changes": ["O12–H38", "O15–H38"], "free_energy_at_25_C_kJ_per_mol": {"ωB97M-V": 65.0, "PBE0-D3(BJ)": 65.4, "r²SCAN-D4": 57.6, "LC-ωPBE-D3(BJ)": 61.9, "ωB97M-V in C-PCM": 76.8}, "energy_without_thermal_terms_by_ωB97M-V_kJ_per_mol": 15.8, "centre": "Si2", "centre's_charge": 0.79, "centre's_neighbours": [{"atoms": "Si2–Si10", "group": "SiH(Si)(Si), which leaves", "length_ang": 2.356, "bond_order": 0.94, "charge": 0.01}, {"atoms": "Si2–F1", "group": "F", "length_ang": 1.89, "bond_order": 0.34, "charge": -0.65, "hydrogen_bonds_accepted": 1, "angle_from_the_leaving_atom": 89}, {"atoms": "Si2–Si3", "group": "SiH(Si)(Si)", "length_ang": 2.368, "bond_order": 0.92, "charge": -0.02, "angle_from_the_leaving_atom": 111}, {"atoms": "Si2–O13", "group": "OH", "length_ang": 1.826, "bond_order": 0.51, "charge": -0.88, "hydrogen_bonds_accepted": 1, "angle_from_the_leaving_atom": 99}, {"atoms": "Si2–H16", "group": "H", "length_ang": 1.485, "bond_order": 0.9, "charge": -0.16, "angle_from_the_leaving_atom": 122}], "other_changing_bonds": [{"atoms": "O12–H32", "length_ang": 1.027, "bond_order": 0.66}, {"atoms": "O12–H38", "length_ang": 1.256, "bond_order": 0.38}, {"atoms": "O13–H32", "length_ang": 1.551, "bond_order": 0.18}, {"atoms": "O15–H38", "length_ang": 1.17, "bond_order": 0.46}]}, {"point": "intermediate 1", "what": "an adduct", "molecules": "Si₁₀H₁₆OF⁻ + H₃O⁺ + 2 H₂O", "free_energy_at_25_C_kJ_per_mol": {"ωB97M-V": 57.7, "PBE0-D3(BJ)": 56.7, "r²SCAN-D4": 51.1, "LC-ωPBE-D3(BJ)": 59.4, "ωB97M-V in C-PCM": 70.4}, "energy_without_thermal_terms_by_ωB97M-V_kJ_per_mol": 6.3, "centre": "Si2", "centre's_charge": 0.86, "centre's_neighbours": [{"atoms": "Si2–Si10", "group": "SiH(Si)(Si), which leaves", "length_ang": 2.358, "bond_order": 0.91, "charge": -0.01}, {"atoms": "Si2–F1", "group": "F", "length_ang": 1.829, "bond_order": 0.35, "charge": -0.64, "hydrogen_bonds_accepted": 1, "angle_from_the_leaving_atom": 91}, {"atoms": "Si2–Si3", "group": "SiH(Si)(Si)", "length_ang": 2.362, "bond_order": 0.91, "charge": -0.0, "angle_from_the_leaving_atom": 110}, {"atoms": "Si2–O13", "group": "OH", "length_ang": 1.74, "bond_order": 0.63, "charge": -0.83, "hydrogen_bonds_accepted": 1, "angle_from_the_leaving_atom": 121}, {"atoms": "Si2–H16", "group": "H", "length_ang": 1.547, "bond_order": 0.78, "charge": -0.28, "angle_from_the_leaving_atom": 94}], "imaginary_modes_counted_as_real_per_cm": ["52i"]}, {"point": "saddle 2", "what": "Between the two ends of its descents, Si2–Si10 breaks.", "unstable_mode_per_cm": "56i", "that_mode_mostly_changes": ["Si2–Si10"], "free_energy_at_25_C_kJ_per_mol": {"ωB97M-V": 72.9, "PBE0-D3(BJ)": 74.4, "r²SCAN-D4": 71.6, "LC-ωPBE-D3(BJ)": 91.5, "ωB97M-V in C-PCM": 87.0}, "energy_without_thermal_terms_by_ωB97M-V_kJ_per_mol": 27.7, "centre": "Si2", "centre's_charge": 1.28, "centre's_neighbours": [{"atoms": "Si2–Si10", "group": "SiH(Si)(Si), which leaves", "length_ang": 3.617, "bond_order": 0.09, "charge": -0.41}, {"atoms": "Si2–F1", "group": "F", "length_ang": 1.638, "bond_order": 0.6, "charge": -0.59, "hydrogen_bonds_accepted": 0, "angle_from_the_leaving_atom": 165}, {"atoms": "Si2–Si3", "group": "SiH(Si)(Si)", "length_ang": 2.346, "bond_order": 0.93, "charge": -0.06, "angle_from_the_leaving_atom": 84}, {"atoms": "Si2–O12", "group": "OH", "length_ang": 1.671, "bond_order": 0.69, "charge": -0.86, "hydrogen_bonds_accepted": 1, "angle_from_the_leaving_atom": 65}, {"atoms": "Si2–H16", "group": "H", "length_ang": 1.48, "bond_order": 0.88, "charge": -0.18, "angle_from_the_leaving_atom": 79}]}, {"point": "intermediate 2", "what": "an intermediate with the bond broken and a new group on the centre", "molecules": "Si₁₀H₁₆OF⁻ + H₃O⁺ + 2 H₂O", "free_energy_at_25_C_kJ_per_mol": {"ωB97M-V": 64.6, "PBE0-D3(BJ)": 63.4, "r²SCAN-D4": 57.9, "LC-ωPBE-D3(BJ)": 83.2, "ωB97M-V in C-PCM": 78.3}, "energy_without_thermal_terms_by_ωB97M-V_kJ_per_mol": 20.3, "centre": "Si2", "centre's_charge": 1.3, "centre's_neighbours": [{"atoms": "Si2–Si10", "group": "SiH(Si)(Si), which leaves", "length_ang": 4.246, "bond_order": 0, "charge": -0.38}, {"atoms": "Si2–F1", "group": "F", "length_ang": 1.636, "bond_order": 0.6, "charge": -0.59, "hydrogen_bonds_accepted": 0, "angle_from_the_leaving_atom": 110}, {"atoms": "Si2–Si3", "group": "SiH(Si)(Si)", "length_ang": 2.342, "bond_order": 0.94, "charge": -0.06, "angle_from_the_leaving_atom": 76}, {"atoms": "Si2–O14", "group": "OH", "length_ang": 1.645, "bond_order": 0.77, "charge": -0.88, "hydrogen_bonds_accepted": 1, "angle_from_the_leaving_atom": 40}, {"atoms": "Si2–H16", "group": "H", "length_ang": 1.481, "bond_order": 0.89, "charge": -0.17, "angle_from_the_leaving_atom": 138}]}, {"point": "saddle 3", "what": "Between the two ends of its descents, H36 moves from O14 to Si10 and H37 moves from O15 to O14.", "unstable_mode_per_cm": "914i", "that_mode_mostly_changes": ["O14–H36", "Si10–H36"], "free_energy_at_25_C_kJ_per_mol": {"ωB97M-V": 71.5, "PBE0-D3(BJ)": 65.2, "r²SCAN-D4": 52.7, "LC-ωPBE-D3(BJ)": 83.8, "ωB97M-V in C-PCM": 83.8}, "energy_without_thermal_terms_by_ωB97M-V_kJ_per_mol": 37.1, "centre": "Si2", "centre's_charge": 1.3, "centre's_neighbours": [{"atoms": "Si2–Si10", "group": "SiH(Si)(Si), which leaves", "length_ang": 4.198, "bond_order": 0, "charge": -0.22}, {"atoms": "Si2–F1", "group": "F", "length_ang": 1.642, "bond_order": 0.59, "charge": -0.6, "hydrogen_bonds_accepted": 0, "angle_from_the_leaving_atom": 111}, {"atoms": "Si2–Si3", "group": "SiH(Si)(Si)", "length_ang": 2.348, "bond_order": 0.92, "charge": -0.07, "angle_from_the_leaving_atom": 79}, {"atoms": "Si2–O14", "group": "OH", "length_ang": 1.622, "bond_order": 0.84, "charge": -0.94, "hydrogen_bonds_accepted": 1, "angle_from_the_leaving_atom": 38}, {"atoms": "Si2–H16", "group": "H", "length_ang": 1.486, "bond_order": 0.88, "charge": -0.19, "angle_from_the_leaving_atom": 138}], "other_changing_bonds": [{"atoms": "Si10–H36", "length_ang": 1.849, "bond_order": 0.53}, {"atoms": "O14–H36", "length_ang": 1.238, "bond_order": 0.39}, {"atoms": "O14–H37", "length_ang": 1.46, "bond_order": 0.22}, {"atoms": "O15–H37", "length_ang": 1.047, "bond_order": 0.61}]}, {"point": "the products' complex", "molecules": "Si₁₀H₁₇OF + 3 H₂O", "free_energy_at_25_C_kJ_per_mol": {"ωB97M-V": -62.1, "PBE0-D3(BJ)": -40.8, "r²SCAN-D4": -55.1, "LC-ωPBE-D3(BJ)": -48.2, "ωB97M-V in C-PCM": -58.5}, "energy_without_thermal_terms_by_ωB97M-V_kJ_per_mol": -103.7, "centre": "Si2", "centre's_charge": 1.29, "centre's_neighbours": [{"atoms": "Si2–Si10", "group": "SiH₂(Si)(Si), which leaves", "length_ang": 4.957, "bond_order": 0, "charge": 0.21}, {"atoms": "Si2–F1", "group": "F", "length_ang": 1.639, "bond_order": 0.6, "charge": -0.59, "hydrogen_bonds_accepted": 0}, {"atoms": "Si2–Si3", "group": "SiH(Si)(Si)", "length_ang": 2.34, "bond_order": 0.94, "charge": -0.04}, {"atoms": "Si2–O14", "group": "OH", "length_ang": 1.634, "bond_order": 0.8, "charge": -0.9, "hydrogen_bonds_accepted": 1}, {"atoms": "Si2–H16", "group": "H", "length_ang": 1.482, "bond_order": 0.88, "charge": -0.18}]}], "barrier": {"at_25_C_kJ_per_mol": {"ωB97M-V": 72.9, "PBE0-D3(BJ)": 74.4, "r²SCAN-D4": 71.6, "LC-ωPBE-D3(BJ)": 91.5, "ωB97M-V in C-PCM": 87.0}, "range_over_the_methods_kJ_per_mol": 19.9, "that_range_as_percent_of_ωB97M-V's_barrier": 27, "by_ωB97M-V_it_runs": "from the separate reactants to saddle 2", "its_parts_by_ωB97M-V_kJ_per_mol": {"energy_in_a_vacuum": 80.6, "the_continuum": -52.9, "zero_point_energy": 1.2, "thermal_enthalpy": 0.3, "minus_T_times_entropy": 43.7}, "the_same_rise_by_the_structures'_B3LYP-D4_kJ_per_mol": 93.3}, "rates": [{"celsius": 25, "barrier_by_ωB97M-V_kJ_per_mol": 72.9, "log10_of_the_rate_per_second_in_pure_water": {"ωB97M-V": 0.0, "PBE0-D3(BJ)": -0.2, "r²SCAN-D4": 0.3, "LC-ωPBE-D3(BJ)": -3.2, "ωB97M-V in C-PCM": -2.4}}, {"celsius": 80, "barrier_by_ωB97M-V_kJ_per_mol": 82.0, "log10_of_the_rate_per_second_in_pure_water": {"ωB97M-V": 0.7, "PBE0-D3(BJ)": 0.5, "r²SCAN-D4": 0.9, "LC-ωPBE-D3(BJ)": -2.0, "ωB97M-V in C-PCM": -1.4}}, {"celsius": 160, "barrier_by_ωB97M-V_kJ_per_mol": 95.5, "log10_of_the_rate_per_second_in_pure_water": {"ωB97M-V": 1.4, "PBE0-D3(BJ)": 1.3, "r²SCAN-D4": 1.6, "LC-ωPBE-D3(BJ)": -0.8, "ωB97M-V in C-PCM": -0.3}}], "other_minima": [{"point": "intermediate 3", "what": "an adduct", "molecules": "Si₁₀H₁₇OF + 3 H₂O", "free_energy_at_25_C_kJ_per_mol": {"ωB97M-V": 24.8, "PBE0-D3(BJ)": 35.3, "r²SCAN-D4": 33.1, "LC-ωPBE-D3(BJ)": 29.1, "ωB97M-V in C-PCM": 25.2}, "energy_without_thermal_terms_by_ωB97M-V_kJ_per_mol": -22.7, "centre": "Si2", "centre's_charge": 0.76, "centre's_neighbours": [{"atoms": "Si2–Si10", "group": "SiH(Si)(Si), which leaves", "length_ang": 2.349, "bond_order": 0.96, "charge": 0.01}, {"atoms": "Si2–F1", "group": "F", "length_ang": 1.697, "bond_order": 0.5, "charge": -0.64, "hydrogen_bonds_accepted": 0, "angle_from_the_leaving_atom": 99}, {"atoms": "Si2–Si3", "group": "SiH(Si)(Si)", "length_ang": 2.349, "bond_order": 0.96, "charge": 0.01, "angle_from_the_leaving_atom": 112}, {"atoms": "Si2–O12", "group": "OH₂", "length_ang": 2.392, "bond_order": 0.19, "charge": -0.76, "hydrogen_bonds_accepted": 0, "angle_from_the_leaving_atom": 84}, {"atoms": "Si2–H16", "group": "H", "length_ang": 1.479, "bond_order": 0.92, "charge": -0.13, "angle_from_the_leaving_atom": 121}]}], "net_reaction": {"about": "That bond's reaction with the neutral reagent, between separate molecules in the continuum with no explicit water, each at 1 mol/L but for water, which is pure. Against eight measured equilibria, ωB97M-V's net reactions are 28 kJ/mol (109%) too favourable for the four in which HF replaces a borate's OH, and 6 (47%) off on average for the rest.", "smiles": "F[SiH]1[SiH]2[SiH2][SiH]3[SiH2][SiH]([SiH2]2)[SiH2][SiH]1[SiH2]3 + O >> O[SiH](F)[SiH]1[SiH2][SiH]2[SiH2][SiH2][SiH2][SiH]([SiH2]2)[SiH2]1", "free_energy_at_25_C_kJ_per_mol": {"ωB97M-V": -62.8, "PBE0-D3(BJ)": -40.2, "r²SCAN-D4": -54.9, "LC-ωPBE-D3(BJ)": -47.4, "CCSD(T)": -52.9, "ωB97M-V in C-PCM": -64.9}, "energy_without_thermal_terms_by_ωB97M-V_kJ_per_mol": -86.9}, "other_saddles_or_held_points": {"about": "These are the structures' own B3LYP-D4 energies, with no thermal terms, above the reactants' complex. None is on the paths above.", "list": [{"between": ["the reactants' complex", "intermediate 3"], "is_a_saddle": false, "energy_kJ_per_mol": 16.0, "changing_bonds_ang": ["Si–O 3.37"]}, {"between": ["the products' complex", "intermediate 3"], "is_a_saddle": true, "energy_kJ_per_mol": 81.6, "changing_bonds_ang": ["Si–Si 3.63", "Si–H 2.54", "O–H 1.04", "O–H 1.50"]}, {"between": ["the reactants' complex", "intermediate 2"], "is_a_saddle": true, "energy_kJ_per_mol": 85.2, "changing_bonds_ang": ["Si–Si 3.05"]}, {"between": ["intermediate 3", "intermediate 2"], "is_a_saddle": true, "energy_kJ_per_mol": 93.8, "changing_bonds_ang": ["Si–Si 3.00", "O–H 1.06", "O–H 1.42"]}]}, "starts_in_the_search": 9383, "series": ["A bond on an edge of a ten-atom cage cut from silicon and capped with H, as on a (100) face, in which what changes is the centre's groups", "SiHF–Si on an edge of a ten-atom cage cut from silicon and capped with H, as on a (100) face with each etchant"], "structures_ang": {"the separate cluster": ["F -0.754 -3.280 1.879", "Si 0.058 -1.846 1.924", "Si 1.551 -1.776 0.116", "Si 2.694 0.276 0.204", "Si 1.166 2.051 0.071", "Si -0.038 1.891 -1.937", "Si -1.201 -0.147 -2.011", "Si 0.331 -1.922 -1.885", "Si -2.692 -0.261 -0.201", "Si -1.504 -0.098 1.818", "Si -0.322 1.932 1.881", "H 0.779 -1.851 3.225", "H 2.516 -2.908 0.225", "H 3.473 0.363 1.470", "H 3.652 0.344 -0.934", "H 1.904 3.347 0.119", "H -1.000 3.023 -2.037", "H 0.899 1.978 -3.092", "H -1.965 -0.242 -3.289", "H -0.391 -3.223 -1.938", "H 1.267 -1.865 -3.041", "H -3.677 0.852 -0.287", "H -3.442 -1.546 -0.240", "H -2.432 -0.191 2.981", "H -1.295 3.058 1.814", "H 0.423 2.041 3.166"], "the reactants' complex": ["F 1.989 1.647 1.796", "Si 1.217 0.400 1.015", "Si 1.392 0.949 -1.260", "Si 0.853 3.235 -1.362", "Si -1.327 3.569 -0.549", "Si -2.826 2.358 -1.892", "Si -2.307 0.069 -1.794", "Si -0.128 -0.199 -2.624", "Si -2.544 -0.607 0.441", "Si -0.998 0.533 1.784", "Si -1.522 2.823 1.671", "O 0.380 -2.265 -0.048", "O 3.231 -3.487 2.082", "O 0.516 -3.294 2.475", "O 2.999 -2.806 -0.585", "H 1.982 -0.785 1.457", "H 2.792 0.736 -1.732", "H 0.926 3.717 -2.770", "H 1.822 4.031 -0.559", "H -1.662 5.022 -0.614", "H -4.221 2.582 -1.419", "H -2.739 2.838 -3.300", "H -3.264 -0.691 -2.650", "H -0.081 0.420 -3.979", "H 0.233 -1.632 -2.778", "H -3.908 -0.205 0.889", "H -2.445 -2.081 0.595", "H -1.077 0.063 3.198", "H -0.611 3.605 2.552", "H -2.917 3.053 2.141", "H -0.256 -2.759 -0.586", "H 0.318 -2.658 0.858", "H 3.597 -4.382 2.146", "H 3.248 -3.267 1.117", "H 1.501 -3.386 2.440", "H 0.349 -2.602 3.133", "H 2.042 -2.571 -0.491", "H 3.444 -1.971 -0.798"], "saddle 1": ["F 2.015 0.122 1.065", "Si 0.166 0.179 1.451", "Si -0.122 1.158 -0.685", "Si 1.625 0.477 -2.092", "Si 1.690 -1.870 -2.179", "Si -0.317 -2.591 -3.164", "Si -2.133 -1.921 -1.836", "Si -2.129 0.423 -1.661", "Si -1.915 -2.885 0.296", "Si 0.084 -2.171 1.302", "Si 1.843 -2.895 -0.071", "O -1.603 3.043 2.445", "O -1.535 0.501 2.033", "O 2.604 2.702 1.305", "O 0.554 4.095 2.095", "H 0.609 0.875 2.686", "H -0.172 2.651 -0.633", "H 1.405 0.960 -3.489", "H 2.937 1.025 -1.653", "H 2.829 -2.315 -3.038", "H -0.318 -4.076 -3.303", "H -0.455 -2.015 -4.532", "H -3.408 -2.378 -2.465", "H -2.324 1.016 -3.014", "H -3.295 0.841 -0.827", "H -1.941 -4.370 0.166", "H -3.090 -2.496 1.128", "H 0.190 -2.829 2.641", "H 1.760 -4.370 -0.293", "H 3.171 -2.630 0.549", "H -1.888 3.207 3.358", "H -1.624 2.026 2.307", "H 0.838 4.505 2.929", "H -2.285 0.222 1.488", "H 2.900 3.013 0.436", "H 2.477 1.725 1.203", "H 1.320 3.498 1.782", "H -0.464 3.545 2.273"], "intermediate 1": ["F -1.286 1.586 0.252", "Si 0.054 1.224 -0.939", "Si -1.491 -0.062 -2.181", "Si -0.313 -1.751 -3.310", "Si 0.831 -3.096 -1.763", "Si -0.737 -4.067 -0.309", "Si -1.923 -2.391 0.833", "Si -3.053 -1.092 -0.768", "Si -0.382 -1.148 2.099", "Si 1.153 -0.125 0.652", "Si 2.323 -1.814 -0.480", "O 0.566 4.205 1.238", "O 0.250 2.953 -0.957", "O -1.225 2.909 2.527", "O 2.899 3.508 2.118", "H 1.169 1.088 -2.003", "H -2.220 0.755 -3.202", "H -1.235 -2.621 -4.098", "H 0.661 -1.166 -4.276", "H 1.575 -4.177 -2.477", "H -1.683 -4.921 -1.083", "H -0.037 -4.952 0.666", "H -2.912 -3.045 1.744", "H -3.971 -2.004 -1.514", "H -3.912 -0.083 -0.087", "H 0.286 -2.083 3.052", "H -1.098 -0.134 2.924", "H 2.145 0.654 1.462", "H 3.025 -2.721 0.475", "H 3.368 -1.226 -1.367", "H -0.115 3.754 1.861", "H 1.495 3.952 1.574", "H 0.937 3.223 -1.586", "H 0.440 3.734 0.324", "H -0.888 2.350 3.245", "H -1.339 2.301 1.755", "H 3.009 2.555 1.956", "H 3.634 3.930 1.644"], "saddle 2": ["F 2.088 -3.047 -1.764", "Si 0.738 -2.143 -1.559", "Si 0.488 -1.878 0.759", "Si -1.609 -2.673 1.468", "Si -3.288 -1.039 1.539", "Si -2.491 0.771 2.801", "Si -0.738 1.793 1.621", "Si 1.034 0.258 1.574", "Si -1.480 2.345 -0.537", "Si -1.852 0.374 -1.762", "Si -3.793 -0.347 -0.645", "O 1.154 -0.779 -2.430", "O 3.267 0.674 -2.025", "O 4.619 -0.620 -0.260", "O 2.492 2.951 -1.110", "H -0.334 -2.900 -2.242", "H 1.507 -2.815 1.331", "H -1.414 -3.258 2.826", "H -2.012 -3.793 0.568", "H -4.469 -1.641 2.231", "H -2.033 0.318 4.147", "H -3.593 1.752 3.022", "H -0.259 2.983 2.389", "H 2.190 0.789 0.805", "H 1.511 0.046 2.973", "H -2.594 3.333 -0.356", "H -0.378 3.161 -1.151", "H -2.532 0.985 -2.978", "H -4.918 0.637 -0.531", "H -4.401 -1.540 -1.317", "H 2.441 0.111 -2.200", "H 0.356 -0.183 -2.421", "H 2.955 1.572 -1.637", "H 3.815 0.176 -1.316", "H 5.309 -1.167 -0.669", "H 4.043 -1.248 0.206", "H 1.527 3.047 -1.198", "H 2.654 2.997 -0.153"], "intermediate 2": ["F -3.352 0.895 -2.629", "Si -2.664 1.210 -1.178", "Si -0.595 2.242 -1.555", "Si 0.465 2.624 0.515", "Si 2.262 1.200 1.014", "Si 3.645 1.152 -0.881", "Si 2.545 -0.028 -2.584", "Si 0.642 1.175 -3.256", "Si 1.866 -2.139 -1.813", "Si 0.181 -1.792 -0.216", "Si 1.532 -0.972 1.525", "O -1.663 0.497 3.525", "O -2.204 -3.327 2.124", "O -2.565 -0.213 -0.359", "O -3.182 -0.948 2.043", "H -3.654 2.050 -0.465", "H -0.975 3.585 -2.090", "H 0.961 4.030 0.492", "H -0.579 2.559 1.579", "H 3.005 1.828 2.149", "H 4.931 0.470 -0.554", "H 3.981 2.536 -1.324", "H 3.441 -0.115 -3.778", "H -0.284 0.280 -4.008", "H 1.055 2.254 -4.201", "H 1.358 -2.872 -3.015", "H 3.094 -2.885 -1.389", "H 0.004 -3.219 0.298", "H 0.771 -0.856 2.813", "H 2.757 -1.750 1.896", "H -2.587 -0.368 2.647", "H -0.759 0.144 3.435", "H -1.474 -3.379 1.477", "H -2.815 -1.907 2.079", "H -2.838 -4.007 1.843", "H -1.669 -0.730 -0.418", "H -3.027 -0.621 1.095", "H -1.610 1.398 3.163"], "saddle 3": ["F -3.279 0.739 -2.637", "Si -2.629 1.067 -1.165", "Si -0.634 2.243 -1.553", "Si 0.476 2.672 0.480", "Si 2.271 1.249 0.994", "Si 3.650 1.107 -0.899", "Si 2.490 -0.005 -2.608", "Si 0.688 1.341 -3.281", "Si 1.742 -2.103 -1.868", "Si 0.220 -1.825 -0.097", "Si 1.569 -0.908 1.597", "O -1.737 0.535 3.499", "O -2.283 -3.385 2.231", "O -2.457 -0.325 -0.352", "O -3.186 -0.964 1.957", "H -3.649 1.918 -0.499", "H -1.103 3.573 -2.053", "H 1.000 4.067 0.413", "H -0.536 2.649 1.576", "H 3.031 1.895 2.107", "H 4.894 0.356 -0.562", "H 4.061 2.467 -1.351", "H 3.387 -0.151 -3.795", "H -0.200 0.584 -4.210", "H 1.233 2.497 -4.050", "H 1.103 -2.777 -3.038", "H 2.950 -2.919 -1.534", "H 0.004 -3.246 0.397", "H 0.815 -0.784 2.885", "H 2.800 -1.686 1.937", "H -2.629 -0.377 2.577", "H -0.846 0.147 3.535", "H -1.531 -3.495 1.620", "H -2.858 -1.921 2.070", "H -2.923 -4.065 1.963", "H -1.360 -0.897 -0.343", "H -2.940 -0.675 0.981", "H -1.607 1.402 3.080"], "the products' complex": ["F 2.894 -2.596 -0.194", "Si 2.094 -1.359 0.524", "Si 2.834 0.616 -0.491", "Si 2.811 2.441 0.986", "Si 0.615 3.044 1.538", "Si -0.490 3.676 -0.433", "Si -0.686 1.813 -1.846", "Si 1.448 0.970 -2.354", "Si -2.214 0.312 -0.870", "Si -2.383 0.549 1.465", "Si -0.433 1.210 2.588", "O -1.043 -3.143 1.533", "O -1.935 -4.390 -0.714", "O 0.505 -1.521 0.181", "O -0.094 -2.949 -2.171", "H 2.360 -1.546 1.970", "H 4.234 0.387 -0.953", "H 3.574 2.087 2.215", "H 3.506 3.583 0.328", "H 0.646 4.193 2.487", "H -1.847 4.202 -0.111", "H 0.277 4.764 -1.103", "H -1.275 2.260 -3.144", "H 2.106 1.972 -3.240", "H 1.327 -0.297 -3.125", "H -3.553 0.682 -1.417", "H -1.959 -1.094 -1.263", "H -3.386 1.624 1.713", "H 0.532 0.086 2.694", "H -0.799 1.604 3.978", "H -2.921 -0.704 2.067", "H -1.444 -3.654 0.782", "H -1.298 -3.942 -1.325", "H -0.092 -2.104 0.747", "H -1.721 -5.334 -0.769", "H -1.788 -2.713 1.980", "H -0.527 -2.380 -2.825", "H 0.127 -2.348 -1.426"], "intermediate 3": ["F -2.977 1.040 0.717", "Si -1.716 0.217 -0.065", "Si -0.858 -0.962 1.777", "Si 1.401 -1.534 1.522", "Si 2.650 0.380 0.991", "Si 2.470 1.865 2.803", "Si 0.223 2.473 3.118", "Si -1.009 0.526 3.589", "Si -0.536 3.541 1.167", "Si -0.384 2.061 -0.652", "Si 1.878 1.505 -0.918", "O -0.083 -1.024 -1.294", "O -1.041 -3.583 -1.467", "O -0.561 -0.511 -3.940", "O -1.705 -3.057 -4.135", "H -2.537 -0.472 -1.083", "H -1.673 -2.179 2.067", "H 1.600 -2.617 0.523", "H 1.907 -2.048 2.828", "H 4.086 0.010 0.811", "H 3.290 3.084 2.546", "H 2.996 1.223 4.041", "H 0.125 3.415 4.272", "H -2.428 0.876 3.872", "H -0.449 -0.096 4.823", "H -1.937 4.011 1.354", "H 0.310 4.746 0.931", "H -0.902 2.732 -1.881", "H 2.663 2.769 -1.038", "H 2.125 0.723 -2.157", "H -0.173 -0.776 -2.246", "H -1.290 -3.518 -2.417", "H -0.359 -1.973 -1.280", "H -0.379 -4.289 -1.426", "H 0.222 -0.462 -4.508", "H -0.961 -1.390 -4.128", "H -1.326 -3.651 -4.802", "H -2.659 -3.056 -4.317"]}, "run_times": ["search by a learned potential (OrbMol-v2) plus a model of solvation (38 atoms): 982 s on 32 vCPUs (AMD EPYC).", "convergence of saddles, with the descents to their ends, by B3LYP-D4 in C-PCM water, in PySCF, 8 runs (38 atoms): 878 to 4,940 s each on 16 vCPUs (AMD EPYC, Intel Xeon).", "relaxation of the lowest candidates by B3LYP-D4 in C-PCM water, in PySCF, 7 runs (26 to 38 atoms): 101 to 1,682 s each on 16 vCPUs (AMD EPYC, Intel Xeon).", "vibrations by B3LYP-D4 in C-PCM water, in PySCF, 18 runs (26 to 38 atoms): 902 to 1,989 s each on 32 vCPUs (AMD EPYC, Intel Xeon).", "search by a learned potential (OrbMol-v2) plus a model of solvation, 3 runs (12 to 29 atoms): 46 to 291 s each on 16 vCPUs (AMD EPYC).", "relaxation of the lowest candidates by B3LYP-D4 in C-PCM water, in PySCF, 2 runs (3 to 12 atoms): 17 to 133 s each on 4 vCPUs (AMD EPYC).", "vibrations by B3LYP-D4 in C-PCM water, in PySCF, 2 runs (3 to 12 atoms): 7 to 235 s each on 4 vCPUs (AMD EPYC, Intel Xeon).", "search by a learned potential (OrbMol-v2) plus a model of solvation (3 atoms): 10 s on 4 vCPUs (AMD EPYC).", "def2-TZVPD single points in PySCF, in four functionals in SMD water, and in ωB97M-V also in C-PCM and a vacuum, 8 runs (38 atoms): 694 to 1,207 s each on 16 vCPUs (AMD EPYC, Intel Xeon).", "def2-TZVPD single points in PySCF, in four functionals in SMD water, and in ωB97M-V also in C-PCM and a vacuum, 2 runs (26 to 29 atoms): 558 to 860 s each on 8 vCPUs (AMD EPYC).", "def2-TZVPD single points in PySCF, in four functionals in SMD water, and in ωB97M-V also in C-PCM and a vacuum, 2 runs (3 to 12 atoms): 18 to 81 s each on 4 vCPUs (AMD EPYC)."]}